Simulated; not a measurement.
{"formula": "CsB3O5", "space_group": "P2_12_12_1", "property": "relaxed structure and ground state", "method": {"name": "PBEsol", "program": "VASP 6.6.1", "in_general": "The crystal is relaxed with density functional theory in VASP, a plane-wave PAW code, using PBEsol, a GGA functional, with spin. DFT starts from a learned potential's guess (PET-MAD or PET-OMat) where that lies near the starting structure, and from the starting structure too where the guess goes far. A few collinear magnetic orders are tried wherever a moment survives, and the relaxation keeps the starting symmetry unless such an order lowers it. All this is at 0 K, for perfectly ordered crystals, without zero-point energy, spin–orbit coupling, a Hubbard U or long-range dispersion forces. VASP gives the energies, forces and stresses, and our own optimiser moves the atoms and the cell, with the stress corrected for the finite cutoff."}, "structure": {"cell": {"a": 5.829, "b": 8.404, "c": 10.015}, "sites": [["Cs", "4a", -0.0004, 0.2292, 0.1349], ["B", "4a", 0.0339, 0.9287, 0.8048], ["B", "4a", 0.0706, 0.1476, 0.6424], ["B", "4a", 0.2335, 0.6239, 0.0352], ["O", "4a", 0.0567, 0.7703, 0.7825], ["O", "4a", 0.0889, 0.5575, 0.9443], ["O", "4a", 0.1292, 0.4859, 0.605], ["O", "4a", 0.1718, 0.0326, 0.7361], ["O", "4a", 0.2583, 0.2182, 0.5644]], "relaxed_in": "PBEsol", "starting_structure": "a measured one from the Crystallography Open Database", "before_relaxation": {"space_group": "P2_12_12_1", "cell": {"a": 6.213, "b": 8.521, "c": 9.17}, "sites": [["Cs", "4a", 0.0196, 0.2412, 0.1293], ["B", "4a", 0.0288, 0.9247, 0.8051], ["B", "4a", 0.0755, 0.149, 0.6477], ["B", "4a", 0.2342, 0.629, 0.0306], ["O", "4a", 0.0376, 0.772, 0.7672], ["O", "4a", 0.0857, 0.5656, 0.9435], ["O", "4a", 0.127, 0.4786, 0.5974], ["O", "4a", 0.1679, 0.0306, 0.7449], ["O", "4a", 0.248, 0.2147, 0.5589]]}}, "values": {"volume_Å3_per_atom": 13.63, "density_g_per_cm3": 3.32, "formation_energy_eV_per_atom": -2.48, "band_gap_eV": 5.48, "least_direct_gap_eV": 5.55, "magnetic_order": "none"}, "measured": ["Measured at an unlisted temperature: a = 6.213 Å, b = 8.521 Å and c = 9.170 Å (Krogh-Moe, Acta Crystallographica B, 1974; COD 2105428). The relaxed volume is 1.1% larger. In the measured cell, the relaxed fractional coordinates put every atom within 0.19 Å of its measured place."], "notes_on_the_results": {"notes": ["Relaxed CsB₃O₅: space group P2_12_12_1, 36 atoms in the primitive cell, 13.63 Å³ per atom, 3.32 g/cm³", "Neighbours: Cs has 10 O at 2.98 to 3.84 Å [1 more O at 4.08 Å]. B1 and B3 have 3 O at 1.36 to 1.41 Å. B2 has 4 O (2 at 1.47 and 2 at 1.48 Å). O1 has 2 B at 1.36 and 1.48 Å (124° apart) and 1 Cs at 2.98 Å. O2 has 2 B at 1.36 and 1.48 Å (125° apart) and 2 Cs at 3.40 and 3.49 Å. O3 has 2 B at 1.40 and 1.41 Å (119° apart) and 3 Cs (2 at 3.24 and 1 at 3.84 Å). O4 has 2 B at 1.37 and 1.47 Å (120° apart) and 2 Cs at 3.05 and 3.09 Å. O5 has 2 B at 1.36 and 1.47 Å (122° apart) and 1 Cs at 3.35 Å. The shortest Cs–B distance is 3.47 Å and Cs–Cs 3.99 Å.", "Formation energy: −2.480 eV per atom, from bcc Cs (space group Im-3m), α-rhombohedral B (space group R-3m) and O₂ molecules.", "Magnetism: no moments survive from a start with parallel spins.", "Band gap (PBEsol): 5.48 eV, indirect, from a point near k = (0, 0.37, 0) to Γ. At their nearest, the two edges' k-points lie 0.28 Å⁻¹ apart. The least direct gap is 5.55 eV, at Γ. Here k is in the reciprocal axes of the conventional cell."]}, "run_times": {"this_calculation": ["The learned potential PET-MAD, first guess at the structure, which DFT may not use (36 atoms): 16 s on 4 vCPUs (Intel Xeon).", "VASP, PBEsol single point, 2 runs (36 atoms): 94 s (12 k-points, spin-polarised, light settings) and 3.5 min (54 k-points) on 32 vCPUs.", "The learned potential PET-OMat, finite-difference Hessian to precondition DFT's relaxation, 2 runs (36 atoms): 12 to 14 s each on 4 vCPUs (Intel Xeon).", "VASP, PBEsol relaxation, 2 runs (36 atoms, 12 k-points): 4.0 min (3 steps) and 8.9 min (12 steps) on 32 vCPUs.", "VASP, PBEsol single point with band energies (36 atoms, 24 k-points, bands at 76 k-points): 8.9 min on 32 vCPUs (AMD EPYC).", "Together these used 14 vCPU-hours."]}}